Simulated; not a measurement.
{"formula": "Ca2Cu(PO4)2", "space_group": "C2/m", "property": "lattice thermal conductivity", "of": {"temperature_K": 600}, "method": {"name": "the phonons' Boltzmann equation with three-phonon, four-phonon and isotope scattering but none by spins, and wave-like tunnelling between branches, on forces from r²SCAN", "program": "The DFT code, phono3py 4.13 and FourPhonon 1.3, with our own scripts for the force constants", "known_error": "Our test against measurement left out runs that failed such a check."}, "notes": ["The crystal is taken as perfectly ordered, and any mixing of its elements on one kind of site, as in a solid solution, would usually lower the conductivity, and greatly if their masses differ widely.", "An element's sites are numbered in the order in which the structure lists them.", "Wavevectors q are in the reciprocal axes of the conventional cell.", "The remaining notes are on the crystal's structure and ground state.", "r²SCAN can choose the wrong magnetic order, or give one to a crystal that really has none."], "caution": "Some of these results are doubtful; see the notes after them.", "values": {"conductivity_W_per_m_K": null}, "structure": {"cell": {"a": 11.062, "b": 5.034, "c": 6.315, "beta": 108.64}, "sites": [["Ca", "4i", 0.3338, 0, 0.2769], ["Cu", "2a", 0, 0, 0], ["P", "4i", 0.3477, 0, 0.7802], ["O", "4i", 0.2118, 0, 0.6183], ["O", "4i", 0.4468, 0, 0.6606], ["O", "8j", 0.1372, 0.254, 0.0628]], "relaxed_in": "r²SCAN", "starting_structure": "a calculated one, made by putting other elements into a structure from the Materials Project or the Crystallography Open Database and relaxing it with the learned potential PET-OMat"}, "ground_state": {"method": "r²SCAN", "program": "dft", "energy_above_hull_meV_per_atom": 7, "magnetic_order": "antiferromagnetic"}, "notes_on_the_results": {"notes": ["The conductivity isn't settled, since the fitted force constants miss the harmonic forces by 23.5%, where the limit is 15%. That is a failure of the fit, which in a magnet or a metal can come of the electrons changing their state as the atoms move.", "The solution itself came to 1.59 W/(m K), as a mean over directions. That and the figures below may be far off, and count as no values. The force constants were fitted to the forces in 54 randomly displaced supercells, with Born charges found by perturbation theory with PBEsol+U, on the crystal as relaxed in that, with a U of 7 eV on Cu.", "By direction, the solution came to 1.47 W/(m K) along a, 2.05 along b and 1.19 along c, and its principal values are 1.18, 1.54 and 2.05. The lowest lies 6° from c.", "The forces are those of the antiferromagnetic state that was calculated, at 0 K. Its spins then have less symmetry than the crystal, so the fit averages the force constants over their domains, and misses the harmonic forces by 23.5%. Heat that the spins carry is left out, and so is their scattering of phonons. That scattering would lower the lattice's part, above all where the spins are disordered. In our test at 300 K, MnF₂, MnO and MnTe, and NiO and Fe₂O₃ with a U, came out at 0.7 to 1.4 times their measured conductivities, but Cr₂O₃ at 3.4 times.", "The heat capacity is 2.83 MJ/(m³ K). In displacements as large as classical thermal motion's, the cubic forces are 20% of the harmonic ones. The strongest bonds set that figure, which says little of a loosely held atom. Over all the modes, most of which carry little heat, the phonons' widths are on average 7.5% of their frequencies. Four-phonon collisions make 11% of the scattering of those that carry the heat.", "Half of the heat is carried by phonons below 91 cm⁻¹, and nine tenths below 977, in a spectrum that reaches 1190 and whose widest gap runs from 652 to 929. Half is carried by free paths of over 2.1 nm, in modes that hold 2.2% of the heat capacity. Half is carried by phonons that are faster than 2.8 km/s, and half by those that live longer than 0.70 ps. These medians follow whichever modes still carry the heat, so more scattering can raise them.", "By frequency, in steps of 200 cm⁻¹ from zero, the shares of the heat are 70, 9, 6, 2, 6 and 6%. By branch, counted from the lowest at each wavevector, the first 6 carry 11, 24, 21, 2, 2 and 2%, and the other 33 together 38%.", "These are the 8 modes with the largest shares of the heat on this mesh of 630 wavevectors, each with its number of equivalent wavevectors, its frequency, speed and lifetime, and their joint share: branch 3 at q = (1/5, 0, 0), ×2, 43 cm⁻¹, 6.8 km/s, 8.0 ps, 4.3%; branch 2 at q = (1/5, 0, 0), ×2, 21 cm⁻¹, 3.3 km/s, 21 ps, 2.7%; branch 3 at q = (1/5, 0, −1/7), ×2, 53 cm⁻¹, 6.1 km/s, 4.1 ps, 2.2%; branch 3 at q = (0, 1/9, 0), ×2, 55 cm⁻¹, 6.6 km/s, 3.2 ps, 2.1%; branch 2 at q = (1/5, 1/9, 0), ×4, 39 cm⁻¹, 4.0 km/s, 4.9 ps, 1.9%; branch 2 at q = (0, 0, 1/7), ×2, 25 cm⁻¹, 3.0 km/s, 13 ps, 1.7%; branch 2 at q = (1/5, 1/9, −1/7), ×4, 46 cm⁻¹, 3.7 km/s, 5.1 ps, 1.7%; branch 3 at q = (0, 0, 1/7), ×2, 44 cm⁻¹, 5.3 km/s, 3.3 ps, 1.4%. The modes nearest Γ also stand for the longer waves that the mesh misses, so their shares, and those of the lowest frequencies, depend on the mesh.", "It would be 10% higher without four-phonon scattering, the same with one isotope of each element, and the same by relaxation times, which treat every collision as resisting the flow. Tunnelling between modes gives 35% of it, or 0.56 W/(m K), which is left out of the shares of the heat above. Our own correction for the longest sound waves, which phono3py's mesh samples poorly, gives 7% of the conductivity. In grains of 100 nm, whose walls scatter every phonon, it is 1.51 W/(m K), or 95% as much. That includes 0.56 W/(m K) of tunnelling, which was calculated again with the walls' scattering added to the modes' widths. Of the heat in those grains, tunnelling aside, half is carried below 101 cm⁻¹ and nine tenths below 984, and the lowest three branches carry 52%. With tunnelling, the conductivity within such a grain is 1.33 W/(m K) along a, 2.00 along b and 1.12 along c. Tunnelling isn't calculated again for the mean values without four-phonon scattering and with one isotope of each element, but is held at 0.56 W/(m K).", "By the fitted force constants, the lowest optical mode at Γ is 98 cm⁻¹, moving the atoms mostly along b, with 69% of its kinetic energy on Ca and 29% on O (25% on O3); and the lowest mode of the waves that double the cell, at q = (1, 0, 1/2), is 43 cm⁻¹, moving the atoms mostly along b, with 42% of its kinetic energy on O (21% on O3 and 11% on O1), 22% on Cu, 22% on P and 14% on Ca. A mode can be low because its atoms are heavy, so these shares needn't show which atom is held most loosely.", "At 600 K its phonons are strongly damped. Heat then also shifts their frequencies, which is left out, and can change the value by a third or more.", "Its harmonic spectrum, by frozen waves, leaves it unsettled whether any mode is imaginary. The lowest came out at 6i cm⁻¹ at q = (0, 0, 1/5).", "The remaining notes are on the crystal's structure and ground state.", "Without a U, the gap in r²SCAN of a compound with moments on an open d shell can be several times too narrow."]}, "run_times": {"this_property": ["Drawing of randomly displaced supercells: 2 s on 4 vCPUs (AMD EPYC).", "r²SCAN single point, 58 runs (spin-polarised): from 18 s (78 atoms, 6 k-points) to 96 s (130 atoms, 6 k-points) on 16 vCPUs, summing to 42 min.", "PBEsol+U single point, 3 runs (26 atoms, spin-polarised): from 8 s (32 k-points) to 13 s (120 k-points) on 16 vCPUs (AMD EPYC), summing to 33 s.", "PBEsol+U search for the lowest filling of the orbitals (26 atoms, 12 k-points, spin-polarised, light settings): 23 s on 4 vCPUs (AMD EPYC).", "PBEsol+U relaxation (26 atoms, 32 k-points, spin-polarised, 9 steps): 25 s on 16 vCPUs (AMD EPYC).", "PBEsol+U single point with band energies, 2 runs (26 atoms, 120 k-points, spin-polarised): 29 s (bands at 46 k-points) and 38 s (bands at 132 k-points) on 16 vCPUs.", "PBEsol+U DFPT permittivity and Born charges with their ground state (26 atoms, 60 k-points, further k-points of its own for the field's response, spin-polarised): 67 s on 16 vCPUs (AMD EPYC).", "phono3py and FourPhonon, phonon Boltzmann transport with three-phonon scattering and randomly sampled four-phonon processes, after a fit of force constants to given forces (13 atoms, 630 three-phonon q-points): 7.4 min on 16 vCPUs (AMD EPYC).", "Together these used 14 vCPU-hours."]}}